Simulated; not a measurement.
{"formula": "ScHfTaO6", "space_group": "P4_2nm", "property": "lattice thermal conductivity", "of": {"temperature_K": 600}, "method": {"name": "the phonons' Boltzmann equation with three-phonon, four-phonon and isotope scattering, and wave-like tunnelling between branches, on forces from r²SCAN", "program": "The DFT code, phono3py 4.13 and FourPhonon 1.3, with our own scripts for the force constants", "known_error": "In our test of r²SCAN near 300 K on 7 crystals with such strongly damped phonons, it was typically a factor of 1.4 from the measured value, and mostly too low."}, "notes": ["The crystal is taken as perfectly ordered, and any mixing of its elements on one kind of site, as in a solid solution, would usually lower the conductivity, and greatly if their masses differ widely.", "The conductivity is a mean over directions, for the perfect lattice as it is at 0 K, whether or not that survives to this temperature.", "The force constants were fitted to the forces in 78 randomly displaced supercells, with Born charges found by perturbation theory with r²SCAN.", "The strongest bonds set the cubic forces' share, which says little of a loosely held atom.", "The carriers' medians are weighted by the heat that each mode carries, and that of the free path needn't be the product of the other two. These medians follow whichever modes still carry the heat, so more scattering can raise them.", "Branches are counted from the lowest at each wavevector.", "The phonons' mesh has 405 wavevectors, and a listed mode's share of the heat is that of all its equivalent wavevectors together. The modes nearest Γ also stand for the longer waves that the mesh misses, so their shares, and those of the lowest frequencies, depend on the mesh.", "Tunnelling between branches is in the conductivity, and is left out of the shares of the heat and of the medians.", "Wavevectors q are in the reciprocal axes of the conventional cell.", "The values leave out spin–orbit coupling.", "The remaining notes are on the crystal's structure and ground state.", "In a wide-gap oxide of Ti, V, Nb, Ta, Mo or W, the gap in r²SCAN is typically 0 to 15% below the measured edge of absorption, by our tests."], "caution": "Some of these results are doubtful; see the notes after them.", "values": {"conductivity_W_per_m_K": 4.8, "conductivity_by_axis_W_per_m_K": {"a": 4.8, "b": 4.8, "c": 5.0}, "isotopically_pure_conductivity_W_per_m_K": 4.8, "conductivity_in_100_nm_grains_W_per_m_K": 3.7, "frequency_below_which_heat_is_carried_in_100_nm_grains_cm-1": {"50%": 89, "90%": 262}, "percent_of_heat_by_the_lowest_three_branches_in_100_nm_grains": 47, "lattice_thermal_diffusivity_mm2_per_s": 1.5, "isochoric_heat_capacity_MJ_per_m3_K": 3.17, "heat_carriers": {"median_free_path_nm": 16, "median_speed_km_per_s": 3.1, "median_lifetime_ps": 4.5, "percent_of_heat_capacity_that_carries_half_the_heat": 0.79}, "frequency_below_which_heat_is_carried_cm-1": {"50%": 70, "90%": 216}, "percent_of_heat_by_frequency_cm-1": {"0 to 50": 32, "50 to 100": 37, "100 to 150": 15, "150 to 200": 5, "200 to 250": 3, "250 to 300": 2, "300 to 350": 1, "over 350": 5}, "percent_of_heat_by_branch": {"1": 29, "2": 15, "3": 15, "4": 5, "5": 7, "6": 3, "7 to 54": 26}, "modes_that_carry_the_most_heat": [{"branch": 1, "at": "q = (1/9, 0, 0)", "equivalent_wavevectors": 4, "frequency_cm-1": 27, "speed_km_per_s": 3.4, "lifetime_ps": 61, "percent_of_heat": 6.2}, {"branch": 3, "at": "q = (0, 0, 1/5)", "equivalent_wavevectors": 2, "frequency_cm-1": 55, "speed_km_per_s": 7.6, "lifetime_ps": 19, "percent_of_heat": 4.3}, {"branch": 3, "at": "q = (1/9, 0, 0)", "equivalent_wavevectors": 4, "frequency_cm-1": 46, "speed_km_per_s": 5.8, "lifetime_ps": 14, "percent_of_heat": 4.2}, {"branch": 1, "at": "q = (1/9, 0, 1/5)", "equivalent_wavevectors": 8, "frequency_cm-1": 38, "speed_km_per_s": 3.4, "lifetime_ps": 22, "percent_of_heat": 3.8}, {"branch": 2, "at": "q = (0, 0, 1/5)", "equivalent_wavevectors": 2, "frequency_cm-1": 25, "speed_km_per_s": 3.3, "lifetime_ps": 61, "percent_of_heat": 2.7}, {"branch": 1, "at": "q = (0, 0, 1/5)", "equivalent_wavevectors": 2, "frequency_cm-1": 25, "speed_km_per_s": 3.3, "lifetime_ps": 61, "percent_of_heat": 2.7}, {"branch": 1, "at": "q = (2/9, 1/9, 0)", "equivalent_wavevectors": 8, "frequency_cm-1": 54, "speed_km_per_s": 5.3, "lifetime_ps": 8.3, "percent_of_heat": 2.6}, {"branch": 1, "at": "q = (1/9, 1/9, 1/5)", "equivalent_wavevectors": 8, "frequency_cm-1": 35, "speed_km_per_s": 2.5, "lifetime_ps": 30, "percent_of_heat": 2.5}], "heat_capacity_weighted_anharmonic_linewidth_percent_of_frequency": 4.6, "cubic_forces_at_classical_thermal_displacements_percent_of_harmonic": 20, "four_phonon_percent_of_heat_carrying_phonons_scattering": 12, "tunnelling_percent_of_conductivity": 16}, "structure": {"cell": {"a": 4.789, "c": 9.481}, "sites": [["Sc", "2a", 0, 0, 0], ["Hf", "2a", 0, 0, 0.3329], ["Ta", "2a", 0, 0, 0.6671], ["O", "4c", 0.1904, 0.1904, 0.5073], ["O", "4c", 0.1931, 0.1931, 0.8248], ["O", "4c", 0.2046, 0.2046, 0.1698]], "relaxed_in": "r²SCAN", "starting_structure": "a calculated one from the Alexandria database"}, "ground_state": {"method": "r²SCAN", "program": "dft", "energy_above_hull_meV_per_atom": 29, "magnetic_order": "none"}, "notes_on_the_results": {"notes": ["The conductivity would be 12% higher without four-phonon scattering, and 1% higher in the relaxation-time approximation.", "Our own correction for the longest sound waves, which phono3py's mesh samples poorly, gives 13% of the conductivity.", "The grains' walls are taken to scatter every phonon. The conductivity in grains includes 0.78 W/(m K) of tunnelling, which was calculated again with the walls' scattering added to the modes' widths.", "Tunnelling isn't calculated again for the mean values without four-phonon scattering and with one isotope of each element, but is held at 0.78 W/(m K).", "By the fitted force constants, the lowest optical mode at Γ is 67 cm⁻¹, moving the atoms mostly perpendicular to c, with 53% of its kinetic energy on Hf and 45% on Ta; and the lowest mode of the waves that double the cell, at Z, is 50 cm⁻¹, moving the atoms mostly perpendicular to c, with 47% of its kinetic energy on Hf and 38% on Ta. A mode can be low because its atoms are heavy, so these shares needn't show which atom is held most loosely.", "At 600 K its phonons are strongly damped. Heat then also shifts their frequencies, which is left out, and can change the value by a third or more.", "A separate calculation of its harmonic spectrum, by frozen waves, found no imaginary mode at its own wavevectors."]}, "run_times": {"this_property": ["Drawing of randomly displaced supercells: 2 s on 4 vCPUs (AMD EPYC).", "r²SCAN single point, 72 runs: from 9 s (54 atoms, 2×2×2 k-mesh) to 27 s (90 atoms, 2×2×2 k-mesh) on 16 vCPUs, summing to 20 min.", "r²SCAN single point, 10 runs: from 24 s (54 atoms, 6 k-points) to 50 s (72 atoms, 4 k-points) on 4 vCPUs (AMD EPYC), summing to 5.6 min.", "r²SCAN DFPT permittivity and Born charges with their ground state (18 atoms, 75 k-points, further k-points of its own for the field's response): 17 s on 16 vCPUs (AMD EPYC).", "phono3py and FourPhonon, phonon Boltzmann transport with three-phonon scattering and randomly sampled four-phonon processes, after a fit of force constants to given forces (18 atoms, 405 three-phonon q-points): 4.8 min on 16 vCPUs (AMD EPYC).", "Together these used 7.1 vCPU-hours."]}}